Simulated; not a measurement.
{"formula": "AgPt(SO4)2", "space_group": "C2/m", "property": "magnetic ground state among collinear orders", "method": {"name": "r²SCAN", "program": "dft", "known_error": "On insulators without a U in our tests, it told rightly whether a magnet has a net moment or is an antiferromagnet in 124 of 135, missed measured ordered moments by 0.4 μB on average, and gave an order to 9 of 22 that really have none. Its competing phases and elements may have used one too. Put on one zero, their energies agreed within 0.13 meV per atom in nine of ten, but about one magnetic run in fifty ended in another state."}, "notes": ["The moments are spins alone, and a site's is that within a sphere whose radius is about 0.4 of its atom's shortest bond.", "A label such as O2 counts that element's sites, in the structure's order.", "The values with spin–orbit coupling rest on a further run, with no atom moved and the spins started along c. All the others leave it out.", "The magnetic orders were compared without spin–orbit coupling, which is strong on Pt, and can change which is lowest."], "caution": "Some of these results are doubtful; see the notes after them.", "values": {"magnetic_order": "antiferromagnetic", "kind_of_order_is_decided_in_this_method": true, "net_moment_μB_per_formula_unit": 0.0, "site_moments_μB": {"Pt": [0.54, -0.54], "O2": [0.06, -0.06]}, "with_spin_orbit": {"sizes_of_spin_moments_μB": {"Pt": 0.53}}, "without_it_on_the_same_k_points": {"sizes_of_spin_moments_μB": {"Pt": 0.54}}, "list_of_orders": [{"order": "the ground state's order (spins opposed in all of the Pt–Pt pairs at 4.92 Å and all at 7.34 Å)", "energy_meV_per_magnetic_atom": -8.2}, {"order": "spins opposed in all of the Pt–Pt pairs at 4.92 Å and none at 7.34 Å", "energy_meV_per_magnetic_atom": -8.0}, {"order": "spins opposed in half of the Pt–Pt pairs at 4.92 Å and all at 7.34 Å", "energy_meV_per_magnetic_atom": -6.0}, {"order": "spins opposed in half of the Pt–Pt pairs at 4.92 Å and none at 7.34 Å", "energy_meV_per_magnetic_atom": -6.0}, {"order": "parallel spins", "energy_meV_per_magnetic_atom": 0}]}, "structure": {"cell": {"a": 8.401, "b": 5.118, "c": 7.344, "beta": 92.7}, "sites": [["Ag", "2a", 0, 0, 0], ["Pt", "2c", 0, 0, 0.5], ["S", "4i", 0.3643, 0, 0.2839], ["O", "4i", 0.2816, 0, 0.1075], ["O", "4i", 0.2702, 0, 0.4447], ["O", "8j", 0.0253, 0.2611, 0.7091]], "relaxed_in": "r²SCAN", "starting_structure": "a calculated one, made by putting other elements into a structure from the Materials Project or the Crystallography Open Database and relaxing it with the learned potential PET-OMat"}, "ground_state": {"method": "r²SCAN", "program": "dft", "energy_above_hull_meV_per_atom": 22}, "notes_on_the_results": {"notes": ["By their coarse meshes of k-points, the list's energies can be several meV off.", "Spins are opposed in all of the Pt–Pt pairs at 4.92 Å and in none at 5.12 Å.", "This is the lowest state found from seven collinear starts. The list's distances and energies, per Pt, are from rougher runs with fewer k-points, on the structure relaxed from parallel spins. With the full k-points, and relaxed only where that promised a gain, this state lies 8.2 meV per Pt below parallel spins. Relaxing this order promised next to no gain, so its structure is the one to which the parallel start relaxed. The list leaves out further states, from −0.2 up.", "Without a U, the gap in r²SCAN of a compound with moments on an open d shell can be several times too narrow."]}}